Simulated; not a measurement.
{"formula": "Ti3NbCo", "space_group": "C2/m", "property": "magnetic ordering temperature, exchange couplings and magnons", "method": {"name": "r²SCAN linear response, with a classical Monte Carlo", "program": "The DFT code and UppASD 6.0.2"}, "notes": ["The spins are turned slightly, with all the electrons free to relax, and the energy is mapped on E = −Σ J e·e over pairs of unit vectors, so a positive J favours parallel spins.", "The Curie–Weiss temperature is much rougher than an ordering temperature, and can have the wrong sign where couplings compete.", "A coupling's neighbours are the number of such pairs that an atom of its first site has, on average.", "An element's sites are numbered as they come in the structure.", "The remaining notes are on the crystal's structure and ground state.", "r²SCAN puts the magnetic metals Cr, Fe and Co too low in energy beside many of their compounds, so one that has been made can seem unstable, most of all where that element is among its competing phases.", "r²SCAN can give a metal moments that are too large, or that the real one lacks, and can choose the wrong order."], "caution": "Some of these results are doubtful; see the notes after them.", "values": {"curie_temperature_K": 328, "mean_field_temperature_K": 458, "curie_weiss_temperature_K": 458, "model_keeps_the_order": true, "magnon_bandwidth_meV": 315, "mean_spins_by_hirshfeld_partitioning_μB": {"Co": 1.21}, "chief_couplings": [{"pair": "Co–Co", "distance_Å": 3.02, "neighbours": 2, "J_meV": 21.8}, {"pair": "Co–Co", "distance_Å": 3.04, "neighbours": 1, "J_meV": 25.2}, {"pair": "Co–Co", "distance_Å": 4.29, "neighbours": 2, "J_meV": 3.2}, {"pair": "Co–Co", "distance_Å": 5.27, "neighbours": 2, "J_meV": 2.2}, {"pair": "Co–Co", "distance_Å": 6.04, "neighbours": 2, "J_meV": 7.5}, {"pair": "Co–Co", "distance_Å": 6.76, "neighbours": 2, "J_meV": 9.3}, {"pair": "Co–Co", "distance_Å": 6.76, "neighbours": 2, "J_meV": -0.6}, {"pair": "Co–Co", "distance_Å": 6.78, "neighbours": 2, "J_meV": 2.4}]}, "structure": {"cell": {"a": 15.87, "b": 3.021, "c": 6.758, "beta": 103.17}, "sites": [["Ti", "4i", 0.0018, 0, 0.2209], ["Ti", "4i", 0.1878, 0, 0.878], ["Ti", "4i", 0.2002, 0, 0.327], ["Nb", "4i", 0.3995, 0, 0.4521], ["Co", "4i", 0.4017, 0, 0.9433]], "relaxed_in": "r²SCAN", "starting_structure": "a calculated one from the Alexandria database"}, "ground_state": {"method": "r²SCAN", "program": "dft", "energy_above_hull_meV_per_atom": 65, "magnetic_order": "ferromagnetic"}, "notes_on_the_results": {"notes": ["In this calculation it is a metal. The moments on Ti1 (0.21 μB), Ti2 (0.14 μB) and Ti3 (0.24 μB) count as induced, and not as spins. Induced moments are by Hirshfeld's partitioning. The spins of Co are given the atoms' own moments, by Hirshfeld's partitioning, since the DFT code's figure for the moment that turns with each is much smaller, or of the other sign. The magnons depend on that choice, and are rough.", "All of one atom's couplings add up to: Co +118 meV. The model fades them out between 12 and 24 Å, and each sum is of the faded ones, though the chief couplings are given whole.", "In the model this order is stable against every small turn, so no spiral, canting or other order lies lower.", "The magnons are from linear spin-wave theory without anisotropy, and the stiffness D of ħω = Dq² is 1270 meV Å², the geometric mean of three principal values that run from 580 to 2100. That is an exchange stiffness A of 3.4 pJ/m. The stiffness is for the crystal's own net moment, which is 0.44 times the sum of the model's spins. With the two so far apart, neither stiffness is given as a value. The higher magnons would be broadened by the electrons' spin flips.", "The response is on a k-mesh of 768 points, with a smearing of 0.1 eV.", "A metal's distant couplings converge slowly. In our test on 142 metals of up to 16 atoms, by the force theorem, a k-mesh 1.5 times as fine, with the couplings faded out by 36 Å, changed the mean-field temperature by a median 1%. It changed those stiffnesses and magnon speeds that we would give as values by a median 3%, and one in ten by over 14%, and it reversed the order's stability against small turns in 9 of the metals."]}, "run_times": {"this_property": ["r²SCAN single point (10 atoms, 108 k-points, spin-polarised, light settings): 17 s on 4 vCPUs (AMD EPYC).", "r²SCAN single point with exchange couplings (10 atoms, 768 k-points, spin-polarised): 9.2 min on 16 vCPUs (Intel Xeon).", "UppASD, classical Heisenberg Monte Carlo temperature scan with the model's ground state and spin waves (2 spins and 735 couplings per cell, supercells of some thousands of spins): 4.6 min on 2 vCPUs (AMD EPYC).", "Together these used 2.6 vCPU-hours."]}}